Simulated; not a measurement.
{"material": "amorphous Si₇₁H₂₉ at 2.056 g/cm³", "family": "covalent amorphous films", "design": {"base": "Si", "second": "H", "second_percent": 29, "third": null, "third_percent": 0, "fourth": null, "fourth_percent": 0, "packing": 94}, "nominal_atomic_percent": {"H": 29.0, "Si": 71.0}, "method": "One cell of this glass, which learned potentials quenched from the melt and DFT then relaxed. One cell's values scatter about the glass's. Springs hindered gas molecules from forming while it was hot, and where there is Si they also hinder any O from bonding to C or H. The density is an input. So fast a quench leaves far more dangling bonds than a real film has, and the composition may really crystallise or unmix. VASP then calculated the cells in r²SCAN+rVV10 at one k-point, without spin. A cell counts as relaxed if no force is over 0.15 eV/Å. A learned potential proposes how the ions follow a strain or a field, and directions in which it slides are pinned. That can leave one cell's modulus a fifth too high. The moduli are Voigt's averages, an upper bound. Neighbours are counted within 0.4 Å of the sum of their covalent radii but not across four-membered rings, and their means are over the atoms other than hydrogen. The mean bond length averages each kind of bond's median, and leaves out bonds to hydrogen. The formation energy is from the elements' crystals and molecules, whose runs had their own cutoff and k-meshes, with no correction. The electrons' responses are plain r²SCAN's. The spectrum is of independent electrons on a finer mesh, with the empty bands raised by HSE06's shift. The index is at 633 nm, from ε∞ in a finite field, with that spectrum's dispersion. A defect's absorption can pull a cell's index below √ε∞.", "check_against_measurements": {"summary": "Against measurements on deposited films, at their measured densities, this method's mean error, and its root-mean-square error in a change, were: Young's modulus 15% high and 31% (9 cases, and 4 with no value); index 31% high and 76% (10 cases, and 7 with no value); dielectric constant κ 4% low and 23% (13 cases, and 1 with no value). Over amorphous materials of all sorts, they were 1% high and 2% for 50 bond lengths, and 1% high and 13% for 53 coordination numbers. The index did no better than predicting no change. No formation energy or thermal conductivity was compared.", "properties": {"Young's modulus": {"bar": "missed, with an error in a change of 31%, against a bar of 22% and 143% for predicting no change", "least_change_taken_as_resolved": "37%"}, "dielectric constant κ": {"bar": "missed, with an error in a change of 23%, against a bar of 15% and 40% for predicting no change", "least_change_taken_as_resolved": "27%"}, "mean bond length": {"bar": "missed, with an error in a change of 2.7% among films, against a bar of 2% and 22% for predicting no change", "least_change_taken_as_resolved": "4%"}, "mean coordination number": {"bar": "missed, with an error in a change of 13% (15% among films), against a bar of 10% and 69% for predicting no change", "least_change_taken_as_resolved": "17%"}}, "failed": {"refractive index": "an error in a change of 76%, against a bar of 3.5% and 18% for predicting no change"}}, "atoms_in_the_cell": {"H": 36, "Si": 88}, "density_g_per_cm3": 2.056, "youngs_modulus_gpa": 73.651, "mean_coordination": 4.045, "mean_bond_length_angstrom": 2.335, "formation_energy_ev_per_atom": 0.187, "pressure_gpa": 2.308, "static_dielectric_constant": 11.096, "refractive_index": 3.528, "bulk_modulus_gpa": 53.964, "shear_modulus_gpa": 28.939, "electronic_dielectric_constant": 9.97, "hse06_gap_between_levels_at_gamma_ev": 0.867, "failures": [], "structure_from_the_learned_potential": {"cubic_cell_side_angstrom": 12.652, "positions_angstrom": {"H": [[5.819, 8.322, 6.962], [7.999, 2.788, 10.671], [7.247, 7.088, 9.323], [6.916, 6.003, 7.041], [6.431, 9.219, 8.494], [8.572, 7.842, 7.761], [10.168, 12.495, 9.273], [6.168, 0.287, 8.007], [10.136, 7.534, 9.876], [11.043, 10.313, 9.217], [11.715, 8.599, 7.964], [7.148, 4.185, 8.511], [5.271, 12.397, 5.862], [9.161, 11.3, 7.099], [9.754, 1.507, 9.922], [7.993, 0.372, 10.717], [0.323, 8.106, 9.496], [7.235, 10.647, 5.228], [8.503, 6.338, 11.105], [5.362, 11.488, 9.718], [10.0, 3.899, 10.226], [4.924, 10.879, 7.627], [9.698, 11.311, 11.216], [12.273, 5.881, 8.5], [5.198, 6.173, 8.599], [4.101, 8.67, 7.818], [6.872, 1.591, 5.707], [5.405, 4.71, 12.385], [2.894, 11.205, 9.021], [10.557, 4.874, 7.795], [8.529, 0.846, 7.202], [8.408, 9.174, 9.812], [3.698, 0.832, 4.364], [11.711, 2.267, 10.133], [5.678, 2.518, 8.913], [11.721, 9.014, 10.876]], "Si": [[8.594, 3.744, 5.785], [1.149, 5.433, 11.141], [7.103, 0.126, 11.884], [5.621, 7.906, 5.561], [1.75, 8.49, 9.515], [7.351, 8.819, 0.699], [1.71, 1.283, 9.502], [10.356, 4.897, 0.664], [3.301, 2.139, 10.955], [3.075, 2.88, 6.608], [11.429, 11.737, 9.117], [11.529, 5.238, 4.733], [1.954, 3.975, 2.663], [11.754, 1.264, 3.477], [3.369, 11.33, 12.051], [10.377, 10.998, 6.284], [8.547, 1.819, 2.006], [6.187, 2.282, 4.573], [9.273, 7.504, 6.496], [4.358, 6.005, 5.107], [7.848, 3.601, 3.584], [7.9, 9.972, 4.067], [4.891, 0.689, 3.478], [1.532, 6.337, 2.686], [4.159, 5.365, 9.299], [0.156, 8.871, 5.006], [2.902, 6.848, 10.668], [6.546, 3.916, 11.796], [7.992, 5.929, 3.252], [11.144, 8.87, 6.619], [10.86, 8.054, 2.135], [11.782, 9.89, 3.193], [6.837, 10.593, 2.114], [8.247, 5.471, 12.289], [12.14, 12.295, 6.98], [0.465, 12.202, 10.584], [7.063, 6.615, 1.286], [9.566, 0.726, 4.038], [1.621, 12.067, 6.106], [2.136, 10.675, 10.19], [2.182, 9.851, 5.661], [0.69, 6.644, 4.797], [10.162, 2.561, 0.433], [5.119, 3.315, 10.038], [4.064, 9.219, 4.308], [11.588, 1.896, 6.894], [0.298, 7.675, 1.195], [2.316, 3.789, 12.178], [10.265, 5.884, 2.825], [6.854, 4.522, 7.093], [9.925, 11.094, 4.028], [10.062, 5.355, 6.481], [2.978, 0.813, 0.378], [7.77, 7.735, 4.728], [12.31, 11.841, 0.143], [6.676, 2.028, 0.492], [7.089, 8.525, 9.617], [2.455, 4.729, 7.846], [9.637, 8.836, 0.301], [12.513, 2.627, 8.931], [4.051, 7.846, 12.394], [2.34, 12.06, 2.315], [1.85, 2.77, 4.64], [8.303, 12.163, 1.106], [5.012, 12.321, 7.322], [3.161, 9.683, 1.011], [10.085, 11.081, 12.638], [12.242, 3.034, 4.929], [10.796, 7.894, 11.151], [1.283, 2.418, 1.022], [5.932, 9.006, 11.544], [1.307, 0.538, 4.079], [3.68, 7.125, 3.168], [2.933, 0.728, 7.558], [4.795, 6.303, 1.333], [0.501, 4.813, 9.033], [4.644, 1.941, 1.536], [5.492, 11.278, 11.182], [4.523, 10.947, 2.739], [12.003, 6.263, 12.259], [9.365, 1.637, 6.261], [11.972, 1.294, 1.151], [2.429, 6.43, 6.331], [5.015, 3.851, 5.83], [0.853, 10.289, 1.514], [9.472, 2.637, 10.808], [3.818, 4.161, 1.326], [2.681, 8.468, 7.434]]}}, "structure_relaxed_by_dft": {"cubic_cell_side_angstrom": 12.652, "positions_angstrom": {"H": [[5.91, 8.284, 6.975], [7.875, 2.773, 10.466], [7.287, 6.88, 9.328], [6.896, 5.94, 7.007], [6.244, 8.945, 8.555], [8.557, 7.877, 7.781], [10.288, 12.573, 9.268], [6.136, 0.268, 7.928], [10.141, 7.643, 9.896], [11.069, 10.326, 9.264], [11.729, 8.591, 8.06], [7.075, 4.084, 8.47], [5.164, 12.27, 5.806], [9.19, 11.336, 7.115], [9.728, 1.533, 9.748], [8.145, 0.355, 10.757], [0.362, 8.119, 9.46], [7.401, 10.563, 5.258], [8.5, 6.396, 11.145], [5.732, 11.301, 9.641], [9.902, 3.956, 10.115], [4.854, 10.853, 7.682], [10.05, 11.477, 11.351], [12.221, 5.929, 8.555], [5.142, 6.222, 8.539], [4.191, 8.617, 7.864], [6.758, 1.474, 5.695], [5.388, 4.743, 12.36], [2.845, 11.234, 8.912], [10.629, 4.763, 7.75], [8.426, 0.858, 7.381], [8.322, 9.075, 9.725], [3.477, 0.682, 4.166], [11.693, 2.296, 10.21], [5.507, 2.561, 8.88], [11.856, 9.032, 10.904]], "Si": [[8.58, 3.649, 5.797], [1.182, 5.468, 11.154], [7.245, 0.076, 11.913], [5.692, 7.868, 5.575], [1.786, 8.507, 9.505], [7.484, 8.752, 0.724], [1.645, 1.295, 9.433], [10.351, 4.865, 0.626], [3.165, 2.276, 10.873], [3.043, 2.907, 6.63], [11.514, 11.737, 9.167], [11.498, 5.272, 4.747], [1.96, 4.172, 2.842], [11.541, 1.308, 3.585], [3.616, 11.252, 11.881], [10.409, 10.99, 6.326], [8.478, 1.796, 2.028], [6.11, 2.138, 4.517], [9.302, 7.466, 6.562], [4.383, 5.986, 5.121], [7.804, 3.509, 3.594], [8.073, 9.88, 4.093], [4.732, 0.592, 3.356], [1.58, 6.485, 2.777], [4.132, 5.452, 9.323], [0.209, 8.885, 5.115], [2.929, 6.936, 10.767], [6.511, 3.924, 11.775], [7.976, 5.835, 3.304], [11.168, 8.866, 6.711], [10.837, 8.02, 2.238], [11.89, 9.839, 3.249], [7.049, 10.519, 2.142], [8.238, 5.469, 12.281], [12.193, 12.28, 6.992], [0.529, 12.216, 10.655], [7.091, 6.568, 1.341], [9.386, 0.669, 4.173], [1.626, 12.067, 5.961], [2.187, 10.696, 10.141], [2.282, 9.844, 5.657], [0.676, 6.664, 4.867], [9.948, 2.573, 0.278], [5.058, 3.397, 10.03], [4.189, 9.227, 4.312], [11.526, 1.873, 6.97], [0.225, 7.597, 1.215], [2.198, 3.781, 12.282], [10.242, 5.825, 2.817], [6.816, 4.453, 7.049], [10.043, 11.087, 4.055], [10.028, 5.293, 6.499], [3.269, 0.734, 12.586], [7.849, 7.661, 4.747], [12.559, 11.849, 0.293], [6.681, 2.018, 0.44], [7.047, 8.313, 9.623], [2.43, 4.754, 7.887], [9.762, 8.874, 0.337], [12.455, 2.665, 8.975], [4.082, 7.939, 12.55], [1.557, 0.695, 1.556], [1.746, 2.825, 4.71], [8.435, 12.178, 1.175], [4.961, 12.278, 7.284], [3.262, 9.938, 1.089], [10.261, 11.147, 0.144], [12.135, 3.063, 5.014], [10.862, 7.956, 11.155], [0.823, 2.937, 1.252], [6.037, 8.872, 11.603], [1.168, 0.651, 3.956], [3.756, 7.154, 3.207], [2.895, 0.723, 7.486], [4.812, 6.268, 1.37], [0.47, 4.857, 9.058], [4.6, 1.899, 1.431], [5.769, 11.129, 11.116], [4.807, 10.872, 2.712], [11.986, 6.237, 12.207], [9.304, 1.549, 6.397], [11.746, 1.452, 1.25], [2.459, 6.431, 6.348], [4.985, 3.789, 5.759], [0.858, 9.929, 1.403], [9.354, 2.659, 10.618], [3.748, 4.126, 1.388], [2.772, 8.47, 7.445]]}}, "run_times": ["melt and quenches on learned NEPs in LAMMPS, and an anneal on PET-MAD-S 1.6, 6 runs (124 to 125 atoms): 4,542 to 4,705 s each on 4 vCPUs (AMD EPYC).", "r²SCAN+rVV10 relaxation in VASP, 6 runs (124 to 125 atoms): 223 to 797 s each on 16 vCPUs (AMD EPYC, Intel Xeon).", "r²SCAN response to a field in VASP, 2 runs (124 to 125 atoms): 682 to 684 s each on 16 vCPUs (Intel Xeon).", "r²SCAN+rVV10 force constants in VASP, 2 runs (124 to 125 atoms): 306 to 442 s each on 16 vCPUs (AMD EPYC, Intel Xeon).", "r²SCAN+rVV10 elastic constants in VASP, 6 runs (124 to 125 atoms): 643 to 1,223 s each on 16 vCPUs (AMD EPYC).", "HSE06 levels in VASP, 4 runs (124 to 125 atoms): 54 to 382 s each on 16 vCPUs (AMD EPYC, Intel Xeon).", "r²SCAN optical spectrum in VASP, 4 runs (124 to 125 atoms): 238 to 721 s each on 16 vCPUs (AMD EPYC, Intel Xeon).", "r²SCAN response to a field in VASP, with no result, 2 runs: 54 to 68 s each on 16 vCPUs (AMD EPYC)."]}